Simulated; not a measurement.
{"material": "amorphous SiO₂/largely crystalline HfO₂ with an oxide layer of 50% Ta and 50% V", "family": "dipole layers between amorphous silica and largely crystalline hafnia", "design": {"dopant": "Ta", "codopant": "V", "share": 50}, "added_cations_1e14_per_cm2": {"Ta": 3.63, "V": 3.63}, "method": "Learned potentials made this structure. NEP89 quenched the two films, and PET-MAD relaxed them, and then, with every mass set to 25 u, melted the middle of the stack at 5000 K, held it at 3200 K for 4.5 ps, cooled it to 1400 K in 9 ps and then to 100 K, and relaxed it. r²SCAN at 500 eV (PAW, Γ point, dipole correction) then relaxed it for up to 12 steps, towards 0.12 eV/Å. Atoms tagged 0 stayed where the potentials put them, and those tagged 2 moved as one body. The undoped stacks' and crystalline oxides' values were calculated beforehand in the DFT code, with the same PAW files. A threshold shift is the vacuum step of a blank, which is the same stack with a layer of HfO₂, less this stack's.", "check_against_measurements": "This method missed its check: for six elements, differences between mean shifts were 0.32 V off, where 0.25 was allowed and predicting no change gives 0.44. That supports a large change's direction, and not its size. The other quantities are unchecked. No measured shift was compared for V.", "limits": "There is no silicon channel, gate metal or fixed charge, and the layer was put at the interface by hand. The potentials have no explicit long-range electrostatics. PET-MAD's energies favour large dipoles more than r²SCAN's do, so it probably exaggerates differences between layers. The slab's free faces can set its gap. The melt's height is fixed by an assumed volume for each oxide, which the added thickness mostly repeats.", "note": "This is one small glass. Its step scatters from glass to glass by 0.6 to 1.2 V, depending on the layer, so only the mean of many is a prediction. A state's shares are as the DFT code divides it among the atoms, and another division would give other shares.", "zero_of_the_shifts": "The blank only adds HfO₂ to HfO₂, which should shift nothing, yet its vacuum step lies 0.26 ± 0.05 V from that of the stack with no layer, for an unknown cause. So the zero of these shifts is unsure by about that much, and those from the blank were mostly more negative than the measured ones.", "threshold_shift_of_all_cells_V": {"mean": -0.324, "standard_error": 0.056, "cells": 124, "mean_from_the_stack_with_no_layer": -0.07}, "r2SCAN": {"vacuum_step_hafnia_less_silica_eV": -1.648, "slab_gap_eV": 2.741, "highest_filled_state_shares": {"O": 0.95, "Si": 0.0, "Hf": 0.04, "Ta": 0.01, "V": 0.01}, "lowest_empty_state_shares": {"O": 0.25, "Si": 0.0, "Hf": 0.03, "Ta": 0.0, "V": 0.72}, "threshold_shift_V": 0.477, "largest_force_left_eV_per_angstrom": 0.097, "dopants": {"Ta": {"effective_coordination_number": 4.95, "oxygen_bond_angstrom": 1.931, "share_of_its_oxygens_on_Si": 0.11, "share_of_its_oxygens_on_Hf": 0.63}, "V": {"effective_coordination_number": 3.76, "oxygen_bond_angstrom": 1.706, "share_of_its_oxygens_on_Si": 0.0, "share_of_its_oxygens_on_Hf": 0.57}}, "Si_O_Si_bridges": 47, "oxygens_on_one_Si": 2, "O_O_bonds": 0}, "structure_from_the_learned_potentials": {"cell_angstrom": [10.5, 10.5, 30.0], "elements": "O O O O O Si Si O O O O O O O Si O O Si O O O Si Si Si Si O O Si O O O Si O Si O O O O O O O Si O O O Si O Si O O Si Si O O Si O Si O O Si Si O O O Si O Si O O Si O Si Hf Hf Hf Hf Hf O O O O Hf O O Hf O Hf Hf Hf O O O O Hf O Hf O O O O O O O O O O O O O O O Hf Hf O Hf O Hf O O O Hf O Hf O O O O Hf O Hf O Hf Hf Hf O O O O O O O O O Hf O O O Ta V V O O O Ta O Ta O O O O O O V O Ta V O O O O O O", "tags": "1110111100111110000111101000101100000110110110000100000100101100011000012121212121222121221112221112222122112112122122121111221111112122122122111111111111111111111111111111", "positions_angstrom": [[6.412, 8.16, 19.325], [2.33, 7.484, 10.408], [2.23, 4.562, 10.07], [6.349, 4.383, 5.825], [6.925, 8.995, 9.317], [3.197, 7.146, 11.734], [1.995, 4.4, 11.661], [4.733, 7.092, 11.298], [3.03, 7.819, 6.178], [0.044, 4.913, 8.556], [10.37, 0.293, 10.019], [8.161, 3.63, 12.134], [8.142, 10.268, 11.339], [6.254, 5.128, 11.593], [2.823, 10.009, 12.394], [4.617, 9.996, 6.346], [5.6, 1.878, 5.832], [1.66, 4.864, 8.612], [2.139, 3.711, 7.58], [2.571, 5.776, 12.353], [7.326, 7.641, 11.503], [6.679, 3.587, 11.477], [2.451, 8.848, 9.532], [7.954, 4.515, 6.09], [6.202, 6.576, 10.954], [3.749, 8.804, 8.527], [10.024, 2.492, 7.511], [2.183, 3.877, 5.959], [6.621, 3.008, 9.943], [4.959, 3.397, 7.905], [10.385, 9.963, 12.656], [9.615, 3.276, 11.536], [3.728, 3.622, 5.529], [8.817, 10.15, 6.226], [9.662, 0.844, 5.494], [1.021, 2.878, 5.364], [1.15, 9.013, 8.524], [5.578, 2.718, 12.272], [6.416, 6.446, 9.351], [2.187, 6.271, 8.017], [0.387, 4.213, 11.922], [4.133, 2.162, 11.774], [5.723, 0.973, 8.304], [9.392, 8.449, 9.942], [2.426, 9.961, 10.773], [6.803, 7.678, 8.377], [1.872, 5.429, 5.55], [10.202, 9.527, 9.008], [5.679, 7.827, 7.208], [3.965, 0.667, 12.375], [5.149, 3.364, 6.277], [10.038, 2.383, 5.883], [9.385, 9.998, 7.727], [8.171, 4.303, 7.705], [5.798, 0.552, 6.722], [4.194, 2.099, 10.14], [9.48, 3.697, 8.453], [8.848, 3.365, 5.343], [9.903, 1.793, 12.088], [4.233, 8.568, 7.012], [7.934, 8.843, 10.592], [9.36, 3.156, 9.946], [7.244, 10.468, 6.342], [8.555, 5.945, 5.573], [9.135, 7.288, 6.292], [2.845, 3.107, 12.129], [5.388, 2.364, 9.081], [8.223, 7.359, 7.651], [0.26, 7.228, 6.47], [1.817, 6.752, 6.506], [8.934, 8.699, 5.491], [9.686, 0.315, 11.485], [0.917, 1.334, 24.22], [5.17, 4.494, 20.624], [3.511, 3.085, 23.135], [10.356, 8.388, 20.491], [8.76, 6.584, 23.112], [3.677, 10.174, 20.936], [2.395, 4.833, 22.84], [6.1, 0.669, 18.488], [7.64, 4.835, 22.828], [2.626, 3.068, 18.774], [4.882, 3.089, 24.609], [7.324, 10.079, 24.645], [6.176, 1.333, 24.232], [6.618, 2.2, 16.495], [3.512, 6.586, 23.133], [7.539, 9.912, 19.32], [8.758, 10.084, 23.111], [2.069, 3.082, 24.657], [8.98, 6.668, 20.972], [0.646, 9.042, 18.533], [1.058, 6.785, 20.466], [6.177, 4.834, 24.229], [10.126, 3.084, 24.587], [0.921, 4.832, 24.222], [1.743, 6.045, 17.666], [7.111, 6.67, 17.201], [3.704, 2.934, 20.993], [4.922, 1.341, 22.65], [4.922, 8.335, 22.649], [7.325, 6.584, 24.643], [2.067, 6.585, 24.649], [0.962, 10.054, 20.769], [7.641, 8.334, 22.825], [10.169, 1.338, 22.631], [4.39, 6.66, 17.644], [1.494, 4.399, 19.805], [10.169, 8.338, 22.632], [9.45, 3.11, 20.929], [4.709, 0.502, 15.96], [6.178, 8.332, 24.227], [3.279, 9.414, 15.477], [7.325, 3.086, 24.645], [0.921, 8.335, 24.22], [4.044, 6.549, 21.002], [3.51, 10.088, 23.132], [4.881, 10.088, 24.604], [3.779, 1.316, 18.83], [2.066, 10.085, 24.653], [2.322, 10.206, 19.157], [8.904, 10.031, 20.938], [5.084, 1.324, 20.489], [3.916, 4.675, 19.091], [10.128, 6.586, 24.587], [4.881, 6.586, 24.608], [1.27, 1.6, 19.339], [4.868, 8.473, 20.563], [2.579, 9.986, 17.127], [2.712, 6.332, 19.353], [3.269, 8.335, 19.297], [10.229, 4.959, 20.484], [8.758, 3.085, 23.112], [10.132, 1.25, 20.433], [2.393, 1.337, 22.837], [10.169, 4.833, 22.634], [10.379, 0.396, 16.609], [2.396, 8.338, 22.839], [4.919, 4.839, 22.649], [8.688, 0.835, 14.73], [10.125, 10.09, 24.586], [7.64, 1.334, 22.834], [6.212, 10.152, 20.844], [8.442, 1.259, 16.766], [0.176, 4.855, 15.138], [10.283, 9.007, 15.129], [5.007, 8.273, 15.63], [1.194, 6.314, 15.964], [5.486, 6.848, 16.472], [5.211, 1.529, 17.139], [8.917, 8.25, 18.946], [2.17, 7.742, 15.332], [8.095, 9.706, 17.134], [9.899, 9.003, 17.055], [2.153, 10.334, 13.902], [10.41, 0.25, 14.449], [8.838, 1.053, 18.86], [9.343, 3.041, 16.602], [4.258, 3.135, 14.422], [3.205, 8.444, 12.738], [5.406, 5.432, 15.44], [0.684, 2.089, 14.683], [4.132, 4.167, 15.599], [6.621, 5.658, 19.988], [7.836, 6.553, 18.954], [0.336, 3.286, 15.86], [4.152, 3.059, 17.089], [10.092, 7.138, 16.65], [1.488, 3.241, 17.099], [2.711, 5.044, 15.371], [6.272, 2.887, 20.414], [9.169, 5.26, 18.8]]}, "structure_after_r2SCAN": {"cell_angstrom": [10.5, 10.5, 30.0], "elements": "O O O O O Si Si O O O O O O O Si O O Si O O O Si Si Si Si O O Si O O O Si O Si O O O O O O O Si O O O Si O Si O O Si Si O O Si O Si O O Si Si O O O Si O Si O O Si O Si Hf Hf Hf Hf Hf O O O O Hf O O Hf O Hf Hf Hf O O O O Hf O Hf O O O O O O O O O O O O O O O Hf Hf O Hf O Hf O O O Hf O Hf O O O O Hf O Hf O Hf Hf Hf O O O O O O O O O Hf O O O Ta V V O O O Ta O Ta O O O O O O V O Ta V O O O O O O", "tags": "1110111100111110000111101000101100000110110110000100000100101100011000012121212121222121221112221112222122112112122122121111221111112122122122111111111111111111111111111111", "positions_angstrom": [[6.396, 7.43, 19.291], [2.322, 7.433, 10.395], [2.235, 4.529, 10.058], [6.349, 4.383, 5.825], [6.905, 8.991, 9.32], [3.236, 7.041, 11.67], [1.992, 4.344, 11.645], [4.727, 6.914, 11.14], [3.03, 7.819, 6.178], [0.044, 4.913, 8.556], [10.376, 0.292, 10.005], [8.172, 3.493, 12.163], [8.14, 10.269, 11.332], [6.383, 5.102, 11.611], [2.881, 9.883, 12.388], [4.617, 9.996, 6.346], [5.6, 1.878, 5.832], [1.66, 4.864, 8.612], [2.139, 3.711, 7.58], [2.584, 5.71, 12.333], [7.298, 7.645, 11.5], [6.7, 3.535, 11.485], [2.445, 8.805, 9.526], [7.954, 4.515, 6.09], [6.25, 6.519, 10.92], [3.749, 8.804, 8.527], [10.024, 2.492, 7.511], [2.183, 3.877, 5.959], [6.617, 2.986, 9.943], [4.959, 3.397, 7.905], [10.393, 9.811, 12.555], [9.629, 3.209, 11.536], [3.728, 3.622, 5.529], [8.817, 10.15, 6.226], [9.662, 0.844, 5.494], [1.021, 2.878, 5.364], [1.15, 9.013, 8.524], [5.561, 2.704, 12.266], [6.492, 6.409, 9.325], [2.187, 6.271, 8.017], [0.387, 4.171, 11.916], [4.122, 2.109, 11.79], [5.723, 0.973, 8.304], [9.379, 8.45, 9.938], [2.419, 9.874, 10.797], [6.803, 7.678, 8.377], [1.872, 5.429, 5.55], [10.202, 9.527, 9.008], [5.679, 7.827, 7.208], [3.943, 0.602, 12.369], [5.149, 3.364, 6.277], [10.038, 2.383, 5.883], [9.385, 9.998, 7.727], [8.171, 4.303, 7.705], [5.798, 0.552, 6.722], [4.194, 2.063, 10.151], [9.48, 3.697, 8.453], [8.848, 3.365, 5.343], [9.966, 1.736, 12.08], [4.233, 8.568, 7.012], [7.921, 8.843, 10.591], [9.36, 3.146, 9.946], [7.244, 10.468, 6.342], [8.555, 5.945, 5.573], [9.135, 7.288, 6.292], [2.83, 3.052, 12.125], [5.375, 2.356, 9.084], [8.223, 7.359, 7.651], [0.26, 7.228, 6.47], [1.817, 6.752, 6.506], [8.934, 8.699, 5.491], [9.698, 0.278, 11.472], [0.853, 0.633, 24.108], [5.112, 3.801, 20.498], [3.447, 2.384, 23.023], [10.292, 7.709, 20.377], [8.696, 5.883, 23.0], [3.615, 9.487, 20.836], [2.331, 4.132, 22.728], [5.981, -0.096, 18.418], [7.576, 4.134, 22.715], [2.571, 2.374, 18.726], [4.818, 2.388, 24.497], [7.26, 9.378, 24.533], [6.112, 0.632, 24.119], [6.525, 1.547, 16.538], [3.448, 5.885, 23.02], [7.48, 9.21, 19.224], [8.694, 9.383, 22.999], [2.005, 2.381, 24.544], [8.892, 5.974, 20.842], [0.581, 8.384, 18.435], [0.982, 6.106, 20.382], [6.113, 4.133, 24.117], [10.062, 2.383, 24.475], [0.857, 4.131, 24.11], [1.809, 5.633, 17.505], [7.113, 6.057, 17.067], [3.617, 2.234, 20.858], [4.858, 0.64, 22.538], [4.858, 7.634, 22.536], [7.261, 5.884, 24.531], [2.003, 5.884, 24.537], [0.911, 9.358, 20.668], [7.577, 7.633, 22.712], [10.105, 0.637, 22.518], [4.455, 6.003, 17.616], [1.448, 3.773, 19.696], [10.105, 7.637, 22.52], [9.406, 2.422, 20.811], [4.704, -0.216, 15.864], [6.114, 7.631, 24.115], [3.267, 8.749, 15.312], [7.261, 2.384, 24.533], [0.857, 7.634, 24.108], [4.012, 5.847, 20.886], [3.446, 9.386, 23.02], [4.817, 9.386, 24.492], [3.713, 0.594, 18.702], [2.002, 9.384, 24.541], [2.262, 9.493, 19.032], [8.847, 9.327, 20.835], [5.017, 0.607, 20.389], [3.859, 3.987, 18.963], [10.064, 5.884, 24.474], [4.817, 5.885, 24.496], [1.202, 0.909, 19.23], [4.815, 7.778, 20.461], [2.541, 9.224, 16.982], [2.641, 5.636, 19.27], [3.213, 7.652, 19.218], [10.164, 4.278, 20.365], [8.694, 2.384, 23.0], [10.07, 0.558, 20.324], [2.329, 0.636, 22.725], [10.105, 4.132, 22.522], [10.338, -0.205, 16.594], [2.332, 7.637, 22.727], [4.855, 4.138, 22.537], [8.693, 0.326, 14.673], [10.061, 9.389, 24.474], [7.576, 0.633, 22.722], [6.161, 9.451, 20.761], [8.38, 0.644, 16.689], [0.074, 4.299, 15.073], [10.278, 8.486, 15.003], [4.936, 7.527, 15.492], [1.208, 5.732, 15.798], [5.467, 6.142, 16.374], [5.109, 0.804, 17.087], [8.868, 7.585, 18.808], [2.12, 7.118, 15.003], [8.044, 9.076, 17.002], [9.855, 8.387, 16.937], [2.15, 9.981, 13.89], [10.437, -0.245, 14.432], [8.746, 0.369, 18.786], [9.255, 2.439, 16.582], [4.206, 2.426, 14.35], [3.399, 8.332, 12.682], [5.368, 4.641, 15.45], [0.69, 1.578, 14.745], [4.036, 3.448, 15.532], [6.583, 4.882, 19.788], [7.804, 5.862, 18.834], [0.246, 2.777, 15.87], [4.001, 2.31, 16.99], [10.102, 6.555, 16.472], [1.376, 2.803, 17.127], [2.64, 4.368, 15.239], [6.188, 2.174, 20.311], [9.178, 4.607, 18.652]]}, "run_times": ["melt and quench of 2 cells with the learned potential PET-MAD, 64 runs (172 atoms): 1,992 to 7,139 s each on 4 vCPUs (AMD EPYC, Intel Xeon).", "r²SCAN relaxation, 128 runs (172 atoms): 123 to 1,000 s each on 16 vCPUs (AMD EPYC, Intel Xeon).", "HSE06 single point, 4 runs (172 atoms): 624 to 1,039 s each on 16 vCPUs (AMD EPYC, Intel Xeon)."]}